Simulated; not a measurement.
{"formula": "Tl2CrF5", "space_group": "P4/mmm", "property": "orbital make-up of the electronic states", "method": {"name": "r²SCAN+U (U = 1 eV on Cr), with Löwdin's projections of the states", "program": "our DFT code", "known_error": "In our tests on eleven compounds of Cr to Ni, VASP's U, which acts on other orbitals than our DFT code's, gave the d states 1 to 9 points more of the valence edge, in one made the lowest empty state another band's, and moved the d states' centre up by up to 0.4 eV and the anion's p down by up to 0.6 in the five where those were compared, while another choice of orbitals often changes a share by 10 to 60% of itself."}, "notes": ["Our DFT code projects the states on free atoms' orbitals, made orthogonal by Löwdin's method, and our own script averages over energy, so counts and shares are approximate.", "A shell's centre is the mean energy of the middle 80% of its filled states, over all its element's atoms, and its marks are the means around their 10% and 90% points. Its count includes its share of the bonds, so a formally empty shell has one too.", "What a shell has below the lowest energy that is counted, as in the 2s bands of N, O and F, is left out, so its count can be short.", "Energies are from the valence-band top, and states are counted down to −12 eV, or −17 for Tl 6s. A shell may have gaps between its marks, so its centre is a mean and needn't be a level. Weight in a distant band can pull a mark far out, and the centre too.", "The U lowers the filled states of the shell that it acts on and raises the empty ones, so these figures depend on its size.", "The shares of the highest filled and the lowest empty state are means over any states that are degenerate with them. Those within 0.3 eV can differ, since a flatter band nearby can outweigh that state.", "The rest of the states lies in shells that aren't named, such as most elements' outer s, or in no orbital, as between the atoms. Most metals' empty p shells aren't projected on, so their neighbours' counts and shares take in part of that weight.", "These states are calculated without spin–orbit coupling, which would split Tl 6p.", "The remaining notes are on the crystal's structure and ground state.", "In our tests on five chlorides and bromides, the gap in r²SCAN with a U was up to 1.5 eV too narrow. We have tested no fluoride, whose gap may be several eV too narrow.", "With spin–orbit coupling a gap in r²SCAN+U is usually too narrow, so it needn't be nearer the real one than the gap without.", "r²SCAN+U can choose the wrong magnetic order, or give one to a crystal that really has none."], "values": {"filled_shells": {"Tl 6s": {"electrons_per_atom": 1.9, "centre_eV": -2.74, "lower_mark_eV": -5.4, "upper_mark_eV": -1.3}, "Tl 6p": {"electrons_per_atom": 0.4, "centre_eV": -3.73, "lower_mark_eV": -5.4, "upper_mark_eV": -1.4}, "Cr 3d": {"electrons_per_atom": 3.9, "centre_eV": -2.37, "lower_mark_eV": -5.7, "upper_mark_eV": -0.2}, "F 2p": {"electrons_per_atom": 5.6, "centre_eV": -3.73, "lower_mark_eV": -5.6, "upper_mark_eV": -2.1}}, "shares_within_0.3_eV_of_the_valence_band_top_percent": {"Cr 3d": 59, "F 2p": 32, "Tl 6s": 4, "Tl 6p": 2, "the rest": 2}, "shares_within_0.3_eV_of_the_conduction_band_bottom_percent": {"Cr 3d": 72, "Tl 6p": 9, "F 2p": 8, "the rest": 10}, "shares_of_the_highest_filled_state_percent": {"Cr 3d": 51, "F 2p": 39, "Tl 6s": 8, "the rest": 2}, "shares_of_the_lowest_empty_state_percent": {"Tl 6p": 69, "Cr 3d": 21, "F 2p": 1, "the rest": 9}}, "structure": {"cell": {"a": 6.234, "c": 3.867}, "sites": [["Tl", "2e", 0, 0.5, 0.5], ["Cr", "1a", 0, 0, 0], ["F", "1b", 0, 0, 0.5], ["F", "4j", 0.2155, 0.2155, 0]], "relaxed_in": "r²SCAN+U (U = 1 eV on Cr)", "starting_structure": "a calculated one from the Alexandria database"}, "ground_state": {"method": "r²SCAN+U", "program": "our DFT code", "energy_above_hull_meV_per_atom": 14, "magnetic_order": "antiferromagnetic"}, "run_times": {"this_property": ["Our DFT code, r²SCAN+U single point with density of states (16 atoms, 5×5×5 k-mesh, 10×10×10 k-mesh for the density of states, spin-polarised): 32 s on 16 vCPUs (Intel Xeon)."]}}